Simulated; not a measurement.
{"formula": "NiMnSe2", "space_group": "P-3m1", "property": "lattice thermal conductivity", "of": {"temperature_K": 300}, "method": {"name": "the phonons' Boltzmann equation with three-phonon, four-phonon and isotope scattering but none by spins, and wave-like tunnelling between branches, on forces from r²SCAN", "program": "The DFT code, phono3py 4.13 and FourPhonon 1.3, with our own scripts for the force constants", "known_error": "In our test of r²SCAN near 300 K on 44 crystals that are bonded in three dimensions, it lay typically 13% above single crystals' measured values and 50% above polycrystals', and one in ten was off by a factor of 2. None of those was a metal or a magnet, or held hydrogen."}, "notes": ["The crystal is taken as perfectly ordered, and any mixing of its elements on one kind of site, as in a solid solution, would usually lower the conductivity, and greatly if their masses differ widely.", "The conductivity is a mean over directions, for the perfect lattice as it is at 0 K, whether or not that survives to this temperature.", "The force constants were fitted to the forces in 108 randomly displaced supercells, with Born charges found by perturbation theory with PBEsol+U, on the crystal as relaxed in that, with a U of 3.9 eV on Mn and 6.2 eV on Ni.", "The forces are those of the ferrimagnetic state that was calculated, at 0 K. Heat that the spins carry is left out, and so is their scattering of phonons. That scattering would lower the lattice's part, above all where the spins are disordered. In our test at 300 K, MnF₂, MnO and MnTe, and NiO and Fe₂O₃ with a U, came out at 0.7 to 1.4 times their measured conductivities, but Cr₂O₃ at 3.4 times.", "The strongest bonds set the cubic forces' share, which says little of a loosely held atom.", "The carriers' medians are weighted by the heat that each mode carries, and that of the free path needn't be the product of the other two. These medians follow whichever modes still carry the heat, so more scattering can raise them.", "Branches are counted from the lowest at each wavevector.", "The phonons' mesh has 3,971 wavevectors, and a listed mode's share of the heat is that of all its equivalent wavevectors together. The modes nearest Γ also stand for the longer waves that the mesh misses, so their shares, and those of the lowest frequencies, depend on the mesh.", "Tunnelling between branches is in the conductivity, and is left out of the shares of the heat and of the medians.", "The heat capacity and the diffusivity too are the vibrations' alone.", "Wavevectors q are in the reciprocal axes of the conventional cell.", "The remaining notes are on the crystal's structure and ground state.", "r²SCAN's large moments can open a gap in a chalcogenide or pnictide of Fe, Co or Ni that is really a metal, as FeSe is, though a real gap may also be over twice as wide.", "r²SCAN can choose the wrong magnetic order, or give one to a crystal that really has none."], "values": {"conductivity_W_per_m_K": 3.8, "conductivity_by_axis_W_per_m_K": {"a": 3.7, "b": 3.7, "c": 4.2}, "isotopically_pure_conductivity_W_per_m_K": 3.9, "conductivity_in_100_nm_grains_W_per_m_K": 3.2, "conductivity_by_axis_within_one_100_nm_grain_W_per_m_K": {"a": 3.1, "b": 3.1, "c": 3.4}, "frequency_below_which_heat_is_carried_in_100_nm_grains_cm-1": {"50%": 98, "90%": 157}, "percent_of_heat_by_the_lowest_three_branches_in_100_nm_grains": 57, "lattice_thermal_diffusivity_mm2_per_s": 1.7, "isochoric_heat_capacity_MJ_per_m3_K": 2.23, "heat_carriers": {"median_free_path_nm": 7.6, "median_speed_km_per_s": 2.3, "median_lifetime_ps": 3.5, "percent_of_heat_capacity_that_carries_half_the_heat": 4.6}, "frequency_below_which_heat_is_carried_cm-1": {"50%": 88, "90%": 152}, "percent_of_heat_by_frequency_cm-1": {"0 to 20": 6, "20 to 40": 14, "40 to 60": 12, "60 to 80": 13, "80 to 100": 13, "100 to 120": 13, "120 to 140": 12, "140 to 160": 10, "160 to 180": 5, "over 180": 2}, "percent_of_heat_by_branch": {"1": 14, "2": 22, "3": 27, "4": 7, "5": 12, "6": 6, "7 to 12": 13}, "modes_that_carry_the_most_heat": [{"branch": 3, "at": "q = (0, 0, 1/11)", "equivalent_wavevectors": 2, "frequency_cm-1": 24, "speed_km_per_s": 4.6, "lifetime_ps": 110, "percent_of_heat": 3.3}, {"branch": 3, "at": "q = (1/19, 0, 0)", "equivalent_wavevectors": 6, "frequency_cm-1": 25, "speed_km_per_s": 4.5, "lifetime_ps": 31, "percent_of_heat": 2.8}, {"branch": 2, "at": "q = (1/19, 0, 1/11)", "equivalent_wavevectors": 6, "frequency_cm-1": 19, "speed_km_per_s": 2.5, "lifetime_ps": 74, "percent_of_heat": 1.8}, {"branch": 2, "at": "q = (0, 1/19, 1/11)", "equivalent_wavevectors": 6, "frequency_cm-1": 19, "speed_km_per_s": 2.5, "lifetime_ps": 72, "percent_of_heat": 1.7}, {"branch": 2, "at": "q = (1/19, 0, 0)", "equivalent_wavevectors": 6, "frequency_cm-1": 13, "speed_km_per_s": 2.4, "lifetime_ps": 48, "percent_of_heat": 1.2}, {"branch": 3, "at": "q = (1/19, 1/19, 0)", "equivalent_wavevectors": 6, "frequency_cm-1": 43, "speed_km_per_s": 4.4, "lifetime_ps": 14, "percent_of_heat": 0.9}, {"branch": 3, "at": "q = (1/19, 0, 1/11)", "equivalent_wavevectors": 6, "frequency_cm-1": 33, "speed_km_per_s": 4.4, "lifetime_ps": 11, "percent_of_heat": 0.8}, {"branch": 2, "at": "q = (1/19, 1/19, 2/11)", "equivalent_wavevectors": 12, "frequency_cm-1": 35, "speed_km_per_s": 2.4, "lifetime_ps": 23, "percent_of_heat": 0.7}], "heat_capacity_weighted_anharmonic_linewidth_percent_of_frequency": 2.2, "cubic_forces_at_classical_thermal_displacements_percent_of_harmonic": 21, "four_phonon_percent_of_heat_carrying_phonons_scattering": 15, "tunnelling_percent_of_conductivity": 5}, "structure": {"cell": {"a": 3.727, "c": 5.924}, "sites": [["Ni", "1a", 0, 0, 0], ["Mn", "1b", 0, 0, 0.5], ["Se", "2d", "1/3", "2/3", 0.2335]], "relaxed_in": "r²SCAN", "starting_structure": "a calculated one from the Alexandria database"}, "ground_state": {"method": "r²SCAN", "program": "dft", "energy_above_hull_meV_per_atom": 12, "magnetic_order": "ferrimagnetic"}, "notes_on_the_results": {"notes": ["The conductivity would be 21% higher without four-phonon scattering, and 1% higher in the relaxation-time approximation.", "Our own correction for the longest sound waves, which phono3py's mesh samples poorly, gives 6% of the conductivity.", "The grains' walls are taken to scatter every phonon. The conductivity in grains includes 0.20 W/(m K) of tunnelling, which was calculated again with the walls' scattering added to the modes' widths. The values by axis within one grain include tunnelling.", "Tunnelling isn't calculated again for the mean values without four-phonon scattering and with one isotope of each element, but is held at 0.20 W/(m K).", "By the fitted force constants, the lowest optical mode at Γ is 111 cm⁻¹, moving the atoms mostly perpendicular to c, with 63% of its kinetic energy on Mn and 36% on Ni; and the lowest mode of the waves that double the cell, at A, is 62 cm⁻¹, moving the atoms mostly perpendicular to c, with 52% of its kinetic energy on Se and 48% on Ni. A mode can be low because its atoms are heavy, so these shares needn't show which atom is held most loosely.", "A separate calculation of its harmonic spectrum, by frozen waves, found no imaginary mode at its own wavevectors."]}, "run_times": {"this_property": ["Drawing of randomly displaced supercells: 1 s on 4 vCPUs (AMD EPYC).", "r²SCAN single point, 112 runs (spin-polarised): from 16 s (16 atoms, 49 k-points) to 94 s (32 atoms, 80 k-points) on 16 vCPUs (AMD EPYC), summing to 70 min.", "PBEsol+U single point, 3 runs (4 atoms, spin-polarised): from 6 s (144 k-points) to 11 s (700 k-points) on 4 vCPUs (AMD EPYC), summing to 27 s.", "PBEsol+U relaxation (4 atoms, 288 k-points, spin-polarised, 5 steps): 10 s on 4 vCPUs (AMD EPYC).", "PBEsol+U single point with band energies, 5 runs (4 atoms, 700 k-points, spin-polarised): from 8 s (bands at 15 k-points) to 12 s (bands at 58 k-points) on 4 vCPUs (AMD EPYC), summing to 50 s.", "PBEsol+U DFPT permittivity and Born charges with their ground state (4 atoms, 450 k-points, 1,176-point k-mesh for the density and further k-points of its own for the field's response, spin-polarised): 31 s on 16 vCPUs (AMD EPYC).", "phono3py and FourPhonon, phonon Boltzmann transport with three-phonon scattering and randomly sampled four-phonon processes, after a fit of force constants to given forces (4 atoms, 3,971 three-phonon q-points): 3.4 min on 16 vCPUs (AMD EPYC).", "Together these used 20 vCPU-hours."]}}